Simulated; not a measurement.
{"formula": "CuBS2", "space_group": "I-42d", "property": "shifts of the vibrations at Γ with pressure", "method": {"name": "harmonic modes at Γ, from force constants by perturbation theory in r²SCAN, in cells with 2% less and more volume, with the shape and atoms relaxed", "program": "The DFT code, with our own scripts for the modes and their slopes", "known_error": "In our tests on 14 insulators without moments, half of 62 measured slopes, all under 10 cm⁻¹ per GPa, were met within 0.4, and nine in ten within 1.1."}, "notes": ["A Grüneisen parameter is −d ln ν/d ln V, and a slope is that times the frequency over the bulk modulus, both at zero pressure and 0 K.", "In our tests, two codes' Grüneisen parameters differed by up to 0.15 for lines above 170 cm⁻¹, and mostly by up to 0.4 for those from 90 to 150, and none under 90 was compared. For a line near 90 cm⁻¹ that pressure softens fast, they were −5.9 and −4.4.", "Polar modes are taken at their transverse frequencies.", "The remaining notes are on the crystal's structure and ground state.", "r²SCAN puts Cu's and Ag's filled d levels too high, so such a compound's gap is typically 0.6 to 1.1 eV too narrow, and can close."], "structure": {"cell": {"a": 4.988, "c": 9.041}, "sites": [["Cu", "4a", 0, 0, 0], ["B", "4b", 0, 0, 0.5], ["S", "8d", 0.303, 0.25, 0.125]], "relaxed_in": "r²SCAN", "starting_structure": "a calculated one from the Materials Project"}, "values": {"highest_mode_slope_cm-1_per_GPa": 6.4, "highest_mode_gruneisen_parameter": 1.2, "least_gruneisen_parameter_of_modes_from_50_cm-1": 0.66, "modes": [{"frequency_cm-1": 104, "symmetry": "E", "allowed_in": "Raman and infrared", "gruneisen_parameter": 0.7, "slope_cm-1_per_GPa": 0.6, "kinetic_energy_and_motion": "Cu 83%, S 17%"}, {"frequency_cm-1": 173, "symmetry": "B2", "allowed_in": "Raman and infrared", "gruneisen_parameter": 1.68, "slope_cm-1_per_GPa": 2.4, "kinetic_energy_and_motion": "Cu 50%, S 36%"}, {"frequency_cm-1": 205, "symmetry": "E", "allowed_in": "Raman and infrared", "gruneisen_parameter": 2.35, "slope_cm-1_per_GPa": 3.9, "kinetic_energy_and_motion": "Cu 53%, S 39%"}, {"frequency_cm-1": 312, "symmetry": "E", "allowed_in": "Raman and infrared", "gruneisen_parameter": 1.73, "slope_cm-1_per_GPa": 4.4, "kinetic_energy_and_motion": "S 83%, Cu 16%"}, {"frequency_cm-1": 351, "symmetry": "E", "allowed_in": "Raman and infrared", "gruneisen_parameter": 0.66, "slope_cm-1_per_GPa": 1.9, "kinetic_energy_and_motion": "S 85%"}, {"frequency_cm-1": 362, "symmetry": "B2", "allowed_in": "Raman and infrared", "gruneisen_parameter": 0.93, "slope_cm-1_per_GPa": 2.7, "kinetic_energy_and_motion": "S 88%"}, {"frequency_cm-1": 374, "symmetry": "A1", "allowed_in": "Raman", "gruneisen_parameter": 1.29, "slope_cm-1_per_GPa": 3.9, "kinetic_energy_and_motion": "S 100%"}, {"frequency_cm-1": 555, "symmetry": "B2", "allowed_in": "Raman and infrared", "gruneisen_parameter": 2.05, "slope_cm-1_per_GPa": 9.3, "kinetic_energy_and_motion": "B 71%, S 29%; stretches B–S"}, {"frequency_cm-1": 574, "symmetry": "E", "allowed_in": "Raman and infrared", "gruneisen_parameter": 1.93, "slope_cm-1_per_GPa": 9.0, "kinetic_energy_and_motion": "B 84%, S 16%; stretches B–S"}, {"frequency_cm-1": 654, "symmetry": "E", "allowed_in": "Raman and infrared", "gruneisen_parameter": 1.2, "slope_cm-1_per_GPa": 6.4, "kinetic_energy_and_motion": "B 85%; stretches B–S"}], "other_modes_as_cm-1_and_gruneisen_parameter": [[128, 1.8], [357, 1.24], [393, 0.95], [430, 1.27], [626, 1.34]], "bulk_modulus_GPa": 123, "percent_change_of_axes_for_1_percent_of_volume": {"a": 0.33, "c": 0.33}}, "ground_state": {"method": "r²SCAN", "program": "dft", "energy_above_hull_meV_per_atom": 0, "magnetic_order": "none"}, "notes_on_the_results": {"notes": ["A separate calculation of its harmonic spectrum, by frozen waves, found no imaginary mode at its own wavevectors."]}, "run_times": {"this_property": ["r²SCAN relaxation in a fixed cell, 5 runs (8 atoms, 400 k-points): from 12 s (1 step) to 35 s (3 steps) on 4 vCPUs (AMD EPYC), summing to 1.7 min.", "r²SCAN DFPT Γ-point phonons with their ground state, 3 runs (8 atoms, 128 k-points): 47 s to 1.7 min each on 16 vCPUs, summing to 3.7 min.", "Together these used 66 vCPU-minutes."]}}